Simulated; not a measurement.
{"formula": "Cu2Se3O6", "space_group": "P-1", "property": "one free layer's structure and bands, and the energy to peel it off the crystal", "method": {"name": "r²SCAN+rVV10, with HSE06 for the gap that is marked so", "program": "dft", "known_error": "Layers with moments or a Hubbard U are all but untested against measurement, and in our tests of r²SCAN+rVV10 on others its exfoliation energies lay within the wide scatter of measurements for three crystals and 35% under the one measurement for a fourth, the gaps of 11 monolayers were on average a fifth narrower than tunnelling spectra give on a substrate (which itself narrows them), and the ionisation energies of three dichalcogenides were within 0.15 eV of the usual values on a substrate, so that with the narrow gaps their affinities came out 0.4 to 0.6 eV too large, while wide-gap BN's ionisation energy was 1.5 eV too small. Those tests were all without HSE06."}, "notes": ["Energies are for each Å² that the layer has in the crystal.", "The gap is called direct or indirect in the zone of the layer's magnetic cell.", "Here k is in the reciprocal vectors of the layer's cell.", "The layer's values leave out spin–orbit coupling.", "The free layer keeps the order of spins that it has within the crystal, and no other was tried.", "The shortest contact between the crystal's layers is Se–O.", "The layer was relaxed with about 14 Å of vacuum between its images, keeping its symmetry, and wasn't tested for distortions or unstable vibrations. Its cell is converged to about 0.3% by its stress, with any steps made between relaxations in fixed cells.", "The space group and the ground state are the bulk crystal's, as are the sizes of the errors in the later notes, though their warnings about the method hold for the layer too.", "The remaining notes are on the crystal's structure and ground state.", "r²SCAN binds monovalent Cu in oxides too weakly against divalent Cu and the metal, by about 0.1 eV for each Cu atom in our test against measurement. So it makes Cu₂O unstable against CuO and Cu, though the real one is stable.", "Without a U, the gap in r²SCAN+rVV10 of a compound with moments on an open d shell can be several times too narrow.", "r²SCAN+rVV10 can choose the wrong magnetic order, or give one to a crystal that really has none."], "caution": "Some of these results are doubtful; see the notes after them.", "values": {"exfoliation_energy_meV_per_Å2": null, "exfoliation_energy_without_relaxing_the_layer_meV_per_Å2": 24.2, "layer_band_gap_eV": null, "layer_spacing_in_the_crystal_Å": 6.13, "shortest_contact_between_layers_Å": 2.78}, "structure": {"free_layer": {"layer_group_in_its_standard_setting": "p-1", "cell": {"a": 5.545, "b": 18.568, "gamma": 85.64}, "columns": ["element", "x", "y", "height_Å", "moment_within_its_sphere_μB"], "atoms": [["Cu", 0.4141, 0.3154, -0.927, -0.33], ["Cu", 0.4141, 0.8154, -0.927, 0.33], ["Cu", 0.73, 0.0336, -0.492, -0.5], ["Cu", 0.73, 0.5336, -0.492, 0.5], ["Cu", 0.27, 0.4664, 0.492, -0.5], ["Cu", 0.27, 0.9664, 0.492, 0.5], ["Cu", 0.5859, 0.1846, 0.927, -0.33], ["Cu", 0.5859, 0.6846, 0.927, 0.33], ["Se", 0.4136, 0.4523, -2.713, -0.05], ["Se", 0.4136, 0.9523, -2.713, 0.05], ["Se", 0.8278, 0.1728, -2.018, 0.0], ["Se", 0.8278, 0.6728, -2.018, 0.0], ["Se", 0.8879, 0.3482, -0.09, 0.0], ["Se", 0.8879, 0.8482, -0.09, 0.0], ["Se", 0.1121, 0.1518, 0.09, 0.0], ["Se", 0.1121, 0.6518, 0.09, 0.0], ["Se", 0.1722, 0.3272, 2.018, 0.0], ["Se", 0.1722, 0.8272, 2.018, 0.0], ["Se", 0.5864, 0.0477, 2.713, -0.05], ["Se", 0.5864, 0.5477, 2.713, 0.05], ["O", 0.5169, 0.3653, -2.421, -0.17], ["O", 0.5169, 0.8653, -2.421, 0.17], ["O", 0.7753, 0.0847, -2.145, -0.04], ["O", 0.7753, 0.5847, -2.145, 0.04], ["O", 0.4338, 0.4951, -1.178, 0.01], ["O", 0.4338, 0.9951, -1.178, -0.01], ["O", 0.0696, 0.2976, -1.139, -0.03], ["O", 0.0696, 0.7976, -1.139, 0.03], ["O", 0.5958, 0.2087, -1.028, -0.02], ["O", 0.5958, 0.7087, -1.028, 0.02], ["O", 0.9785, 0.4325, -0.376, -0.03], ["O", 0.9785, 0.9325, -0.376, 0.03], ["O", 0.0215, 0.0675, 0.376, -0.03], ["O", 0.0215, 0.5675, 0.376, 0.03], ["O", 0.4042, 0.2913, 1.028, -0.02], ["O", 0.4042, 0.7913, 1.028, 0.02], ["O", 0.9304, 0.2024, 1.139, -0.03], ["O", 0.9304, 0.7024, 1.139, 0.03], ["O", 0.5662, 0.0049, 1.178, 0.01], ["O", 0.5662, 0.5049, 1.178, -0.01], ["O", 0.2247, 0.4153, 2.145, -0.04], ["O", 0.2247, 0.9153, 2.145, 0.04], ["O", 0.4831, 0.1347, 2.421, -0.17], ["O", 0.4831, 0.6347, 2.421, 0.17]], "relaxed_in": "r²SCAN+rVV10"}, "bulk_crystal": {"cell": {"a": 5.773, "b": 6.412, "c": 9.527, "alpha": 90.26, "beta": 91.57, "gamma": 107.16}, "sites": [["Cu", "2i", 0.0631, 0.3251, 0.4084], ["Cu", "2i", 0.2957, 0.6055, 0.0315], ["Se", "2i", 0.0678, 0.9302, 0.8622], ["Se", "2i", 0.3885, 0.8243, 0.3489], ["Se", "2i", 0.3864, 0.4846, 0.6935], ["O", "2i", 0.0478, 0.6709, 0.9176], ["O", "2i", 0.132, 0.9306, 0.6883], ["O", "2i", 0.1536, 0.645, 0.4333], ["O", "2i", 0.2811, 0.8133, 0.1817], ["O", "2i", 0.3861, 0.3093, 0.3698], ["O", "2i", 0.449, 0.4897, 0.8725]], "relaxed_in": "r²SCAN+rVV10", "starting_structure": "a calculated one from the Alexandria database"}}, "ground_state": {"method": "r²SCAN+rVV10", "program": "dft", "energy_above_hull_meV_per_atom": 137, "magnetic_order": "antiferromagnetic"}, "notes_on_the_results": {"notes": ["As the free layer relaxes it breaks or forms bonds (Cu–Cu goes from 4.10 to 3.19 Å), so it's no longer the crystal's layer. So the relaxed layer's figures are unreliable, and none is given as a value. Its structure is given as its runs left it.", "The layer changes its shape when it's freed, with atoms moving by up to 0.7 Å.", "The layer's gap comes out indirect, with its valence top at k = (0.5, 0.5) and its conduction bottom at a point near k = (0.4, −0.25), but by under 0.1 eV, too little for the method to settle.", "In HSE06, by the DFT code, at the same positions and without spin–orbit coupling, the layer's gap is 1.27 eV. The crystal's gap in HSE06 is 0.71 eV.", "The cell given is the layer's magnetic one, with 2 times the area of its chemical cell."]}, "run_times": {"this_property": ["r²SCAN+rVV10 single point, 14 runs (44 atoms, spin-polarised): from 55 s (12 k-points, cell with vacuum) to 4.2 min (72 k-points) on 16 vCPUs, summing to 24 min.", "r²SCAN+rVV10 relaxation in a fixed cell, 10 runs (44 atoms, 12 k-points, spin-polarised, cell with vacuum): from 55 s (5 steps) to 3.1 min (8 steps) on 16 vCPUs (AMD EPYC), summing to 19 min.", "r²SCAN+rVV10 single point with band energies, 2 runs (44 atoms, 12 k-points, spin-polarised, cell with vacuum): 2.3 min (bands at 36 k-points) and 2.7 min (bands at 44 k-points) on 16 vCPUs (AMD EPYC).", "HSE06 single point with band energies, 4 runs (44 atoms, spin-polarised): from 82 s (12 k-points, bands at 3 k-points) to 2.2 min (12 k-points, bands at 7 k-points) on 32 vCPUs (AMD EPYC), summing to 6.8 min.", "PBEsol+U single point, 2 runs (44 atoms, 9 k-points, spin-polarised): 11 s each on 16 vCPUs (AMD EPYC).", "PBEsol+U search for the lowest filling of the orbitals (44 atoms, 9 k-points, spin-polarised, light settings): 42 s on 16 vCPUs (AMD EPYC).", "Together these used 17 vCPU-hours."]}}